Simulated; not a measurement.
{"step": "SiH2F* → SiHF* + H*", "face": "Mo(111)", "about": "Part of a network of reactions for the thermal atomic layer deposition of Mo on itself. The slab was cut from the crystal at rev-vdW-DF2's lattice (a = 3.149 Å), and is 9.7 Å thick, with its lowest 50% of atoms held. In rev-vdW-DF2 its surface energy is 8% above that of the lowest face that was tried, (110). In rev-vdW-DF2's tests of this slab with Cl, CO and an adatom, a finer k-mesh than the energies' moved an energy of adsorption by up to 0.03 eV (1.5%), a wider cell (where the site was the same) by 0.010 eV (0.6%), and more held layers by 0.06 eV (3.7%), where the percentages are of those energies' mean size.", "method": "Plane-wave PAW DFT in our DFT code. rev-vdW-DF2 made the structures and vibrations, from starts that learned potentials proposed, and r²SCAN+rVV10, optB88-vdW and RPBE are single points on those structures. optB88-vdW is close kin to rev-vdW-DF2, so their agreement shows little, and RPBE has no dispersion, so it binds large fragments too weakly. A star marks what is adsorbed. Each fragment is alone in its cell on a clean face, where a film that grows is crowded and rough. Energies are electronic, with no zero-point energy unless they say so. The slab is Mo84, with its lowest 42 atoms held, in a cell of 1.20 nm² by 25 Å, with a dipole correction. Its k-mesh is 2×2 shifted for structures and 3×3 shifted for energies, which are extrapolated from a Gaussian smearing of 0.2 eV. Each energy had a search for lower electronic states. rev-vdW-DF2's also tested for a magnet, and the other methods have spin only where it found one. Wavenumbers are with the slab held still, so by the reduced mass the stretch of a bond to one of its atoms is too low, by up to about half where that atom is much the lighter. Reactants and products are each at their lowest found, and apart, from runs that aren't among those timed here. Atoms count as bonded within 1.22 times the sum of their covalent radii plus 0.1 Å, and hollows of different stacking aren't told apart.", "search": "The learned potential PET-MAD began 18 scans and 40 guesses with the bonds half made, and refined the lowest, which it also tried at 24 other places. Another learned potential climbed from 32 copies of the lowest tops. DFT tried 1 of the lowest paths, and a lower one may exist. Moves between sites and conformers are taken to be faster than the step. One calculator jumped between all these structures, which is the likely cause of any warning on its trajectory's energy.", "known_errors": ["Against 15 barriers of small molecules on Ru, Rh, Ir and NiAl, derived from measurements (three are those of functionals that match molecular beams, one of them RPBE), the mean absolute error was 0.41 eV (46% of the mean size) in rev-vdW-DF2, 0.50 (55%) in r²SCAN+rVV10, 0.35 (39%) in optB88-vdW and 0.16 (18%) in RPBE. On average rev-vdW-DF2 put the 7 from the gas 0.56 eV (77%) too low, the 5 splittings on the surface 0.29 eV (31%) too low and the 3 recombinations 0.28 eV (22%) too high. In rev-vdW-DF2, 29 differences between them of over 0.2 eV (0.87 on average) were 58% off, and 86% had the right sign. So rev-vdW-DF2 missed our pass mark (0.2 eV and 25%, with differences under 50% off and 85% right in sign). RPBE met it. Trends between faces are barely tested. No measured case had a halogen, a precursor or a large ligand, or was on Mo or a silicide.", "A random 162 steps were searched again on PET-MAD alone, about three times as hard and from another seed. In rev-vdW-DF2 its top was over 0.1 eV lower (about 14% of a typical barrier) in 24, and that much higher in 11. Only 10 of the lower ones were converged saddles that lead to the products, and those were at most 0.5 eV lower.", "As a test of the program alone, VASP made r²SCAN+rVV10 single points on the same structures for 1099 steps of smaller fragments without spin. Its barriers differed from our DFT code's by a mean 0.004 eV (0.6% of their mean size), and by at most 0.03."], "outcome": "The top is a saddle that was converged on DFT's forces, with a negative curvature along its mode. DFT relaxations from its two sides gave the structures before and after it. Those could stop at 0.05 eV/Å, so either may be a shelf and no true minimum.", "top_above_the_reactants_eV": {"rev-vdW-DF2": 0.29, "r²SCAN+rVV10": 0.27, "optB88-vdW": 0.31, "RPBE": 0.3, "range": "0.04 eV, 14% of their mean size (0.04 eV without RPBE)"}, "reaction_energy_eV": {"rev-vdW-DF2": -0.14, "r²SCAN+rVV10": -0.15, "optB88-vdW": -0.14, "RPBE": -0.15, "range": "0.01 eV, 7% of their mean size (0.01 eV without RPBE)", "signs": "agree"}, "rates": {"about": "By transition-state theory, at kT/h over the highest in free energy of the top and the two sides, with no tunnelling, diffusion or count of equivalent paths. Where two fragments meet, a constant is per site, and is to be multiplied by both coverages. The adsorbate's atoms vibrate harmonically on a rigid slab, with imaginary modes and those under 50 cm⁻¹ raised to that, which understates the entropy of what is loosely bound.", "°C": [200, 300, 400], "forward": {"rev-vdW-DF2_zero_point_change_to_the_top_eV": -0.06, "rev-vdW-DF2_prefactor_over_the_top_at_300_°C_per_s": "8.8e+12", "log10_rate_constant_per_s": {"rev-vdW-DF2": [10.5, 11.0, 11.3], "r²SCAN+rVV10": [10.6, 11.1, 11.4], "optB88-vdW": [10.2, 10.7, 11.1], "RPBE": [10.3, 10.9, 11.2], "range": [0.4, 0.4, 0.3], "range_without_RPBE": [0.4, 0.4, 0.3]}}, "backward": {"rev-vdW-DF2_zero_point_change_to_the_top_eV": -0.01, "rev-vdW-DF2_prefactor_over_the_top_at_300_°C_per_s": "4.4e+12", "log10_rate_constant_per_s": {"rev-vdW-DF2": [8.2, 9.0, 9.5], "r²SCAN+rVV10": [8.2, 9.0, 9.6], "optB88-vdW": [7.9, 8.7, 9.3], "RPBE": [8.0, 8.8, 9.4], "range": [0.3, 0.3, 0.3], "range_without_RPBE": [0.3, 0.3, 0.3]}}}, "in_rev-vdW-DF2": {"apart": {"SiH2F*": "F to 1 Mo; Si to 7 Mo; H to 1 Mo (×2)", "SiHF*": "F to 1 Mo; Si to 7 Mo; H to 1 Mo", "H*": "H to 2 Mo"}, "along_the_path": {"before": {"eV_against_the_top_on_the_structures_mesh": -0.28, "parting_Si2–H4_Å": 1.64, "bonded": "F to 1 Mo; Si to 7 Mo; H to 1 Mo (×2)"}, "top": {"eV_against_the_top_on_the_structures_mesh": 0.0, "parting_Si2–H4_Å": 1.83, "bonded": "F to 1 Mo; Si to 7 Mo; H to 1 Mo (×2)"}, "after": {"eV_against_the_top_on_the_structures_mesh": -0.4, "parting_Si2–H4_Å": 3.58, "bonded": "F to 1 Mo; Si to 7 Mo; H to 1 Mo; H to 2 Mo"}}, "at_the_top": {"bonds_to_the_slab_Å": {"F1–Mo(s)": [2.34], "Si2–Mo(s)": [2.47, 2.6, 2.62, 2.89, 2.9, 3.11, 3.11], "H3–Mo(s)": [1.92], "H4–Mo(s)": [1.85]}, "own_bonds_Å": {"F1–Si2": 1.74, "Si2–H3": 1.66, "Si2–H4": 1.83}, "bader_charge_e": -0.87, "bader_charges_e": {"F1": -0.86, "Si2": 1.03, "H3": -0.58, "H4": -0.46}, "work_function_eV": {"clean": 4.27, "with_it": 4.43}, "d_band_centre_of_the_bonded_atoms_when_clean_eV": -0.17, "largest_move_of_a_slab_atom_Å": 0.15, "wavenumbers_cm-1": "554i 157 169 187 256 291 482 569 812 1195 1338 1497", "structure_Å": "F1 0.00 0.00 1.93; Si2 0.94 1.01 0.88; H3 0.35 2.33 1.69; H4 2.16 -0.29 1.31; Mo(s) -0.89 -1.08 0.06; Mo(s) 0.83 0.88 -1.59; Mo(s) -1.71 1.38 -0.71; Mo(s) 1.68 -1.58 -0.68; Mo(s) 2.54 2.85 -0.67; Mo(s) -0.02 3.31 0.09; Mo(s) 3.33 0.41 0.06"}}, "run_times": ["a search for a fragment's poses with the learned potential PET-MAD (88 atoms): 255 s on 16 vCPUs (AMD EPYC).", "a search for a step's saddles with the learned potential PET-MAD (88 atoms): 583 s on 16 vCPUs (AMD EPYC).", "rev-vdW-DF2 search for a saddle and its ends in our DFT code, with the learned potential PET-MAD choosing the steps (88 atoms): 506 s on 16 vCPUs (AMD EPYC).", "rev-vdW-DF2 relaxation of a slab in our DFT code (84 atoms): 71 s on 16 vCPUs (Intel Xeon).", "rev-vdW-DF2 single point on a slab in our DFT code, with a search for lower electronic states, 3 runs (84 to 88 atoms): 55 to 929 s each on 16 vCPUs (AMD EPYC, Intel Xeon).", "r²SCAN+rVV10 single point on a slab in our DFT code, with a search for lower electronic states, 2 runs (84 to 88 atoms): 183 to 208 s each on 16 vCPUs (AMD EPYC).", "optB88-vdW single point on a slab in our DFT code, with a search for lower electronic states, 2 runs (84 to 88 atoms): 81 to 86 s each on 16 vCPUs (AMD EPYC, Intel Xeon).", "RPBE single point on a slab in our DFT code, with a search for lower electronic states, 2 runs (84 to 88 atoms): 78 to 168 s each on 16 vCPUs (AMD EPYC, Intel Xeon).", "searches for saddles and their ends with a learned potential, and not DFT (88 atoms): 22 s on one shared H100.", "rev-vdW-DF2 force constants of an adsorbate by finite differences in our DFT code (88 atoms): 509 s on 16 vCPUs (AMD EPYC)."]}